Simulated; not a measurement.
{"formula": "NaTmP2O7", "space_group": "C2", "property": "effective masses", "method": {"name": "r²SCAN without spin–orbit coupling or phonons, as the bare bands' conductivity masses, averaged over each edge's carriers at 300 K", "program": "Our DFT code and BoltzTraP2 26.3.1"}, "notes": ["A carrier's mass is the harmonic mean over directions.", "The distance to the next band is the least at one k-point, among the states within 0.1 eV of the edge.", "Real 4f levels, which are left out, can lie within the gap, and then take the place of a band edge.", "Coordinates of k are in the reciprocal axes of the conventional cell.", "The remaining notes are on the crystal's structure and ground state.", "Tm is calculated as trivalent, with its 4f electrons held in the core, so their moment and levels are left out. Its PAW file is pslibrary's, regenerated with an added f projector that was set by agreement with VASP.", "Tm's empty 4f level may really lie below the conduction band, and narrow the gap.", "The gap in r²SCAN is usually too narrow, unless a real 4f level lies inside it."], "caution": "Some of these results are doubtful; see the notes after them.", "values": {"electron_mass_mₑ": 0.5, "electron_masses_by_direction_mₑ": {"at 16° from a": 0.48, "along b": 0.5, "at 16° from the normal to the ab plane": 0.53}, "electron_density_of_states_mass_mₑ": 0.5, "effective_density_of_conduction_states_at_300_K_per_cm3": 8.8e+18, "conduction_bottom_at": "Γ", "distance_to_the_next_conduction_band_eV": 1.05, "hole_mass_mₑ": 4.0, "hole_masses_by_direction_mₑ": {"at 22° from [101]": 3.0, "along b": 3.3, "along [10−1]": 9.2}, "hole_density_of_states_mass_mₑ": 4.7, "effective_density_of_valence_states_at_300_K_per_cm3": 2.5e+20, "valence_top_at": "zone-boundary point k = (0, 0, 0.5)", "distance_to_the_next_valence_band_eV": 0.17}, "structure": {"cell": {"a": 6.874, "b": 8.813, "c": 4.696, "beta": 101.51}, "sites": [["Na", "2a", 0, 0, 0], ["Tm", "2a", 0, 0.6162, 0], ["P", "4c", 0.2033, 0.2874, 0.4182], ["O", "2b", 0, 0.2269, 0.5], ["O", "4c", 0.1473, 0.7979, 0.2972], ["O", "4c", 0.1673, 0.439, 0.265], ["O", "4c", 0.2479, 0.6622, 0.7799]], "relaxed_in": "r²SCAN", "starting_structure": "a calculated one from the Alexandria database"}, "ground_state": {"method": "r²SCAN", "program": "our DFT code", "energy_above_hull_meV_per_atom": 18, "magnetic_order_without_4f_moments": "none"}, "notes_on_the_results": {"on_the_method": {"known_error": "We have no test on bands as narrow as its holes', whose masses depend strongly on the functional, and whose real carriers often hop as small polarons."}}, "run_times": {"this_property": ["Our DFT code, r²SCAN single point with band energies, 2 runs (11 atoms, 75 k-points): 29 s (bands at 114 k-points) and 31 s (bands at 129 k-points) on 4 vCPUs (Intel Xeon).", "Our DFT code, r²SCAN single point with band energies, 3 runs (11 atoms, 75 k-points): from 8 s (bands at 258 k-points) to 18 s (bands at 320 k-points) on 16 vCPUs, summing to 43 s.", "BoltzTraP2, band interpolation and Boltzmann transport (11 atoms, 4 bands, 461 irreducible k-points): 10 s on 4 vCPUs (AMD EPYC).", "Together these used 16 vCPU-minutes."]}}